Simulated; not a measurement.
{"formula": "KAuUTe3", "space_group": "Cmcm", "property": "magnetic ground state among collinear orders", "method": {"name": "r²SCAN+rVV10", "program": "dft", "known_error": "On compounds of Ce, Yb and the actinides in our tests, it told rightly whether a magnet has a net moment or is an antiferromagnet in 29 of 41, and gave moments to 30 of 43 that have no magnetic order. Its competing phases and elements may have used any of our builds. Put on one zero, their energies agreed within 0.13 meV per atom in nine of ten, but about one magnetic run in fifty ended in another state."}, "notes": ["The moments are spins alone, and a site's is that within a sphere whose radius is about 0.4 of its atom's shortest bond.", "A label such as Te1 counts that element's sites, in the structure's order.", "The values with spin–orbit coupling rest on a further run, with no atom moved and the spins started along c. All the others leave it out. A small change in an actinide's spin doesn't show that the coupling matters little.", "A partly filled 5f shell has several states in r²SCAN, and a calculation can end in one that is up to 0.1 eV per atom above the lowest, with another gap and another ranking of the magnetic orders.", "The moments on uranium are the spins alone, without the orbital moment, which opposes the spin and is usually as large or larger. The real moments on uranium, and their order, may be quite different, or they may vanish.", "With moments on an open 5f shell, the gap in r²SCAN+rVV10 was typically one to two thirds of HSE06's in our tests, both without spin–orbit coupling, which may narrow them.", "With spin–orbit coupling a gap in r²SCAN+rVV10 is usually too narrow, so it needn't be nearer the real one than the gap without."], "caution": "Some of these results are doubtful; see the notes after them.", "structure": {"cell": {"a": 4.361, "b": 15.515, "c": 11.35}, "sites": [["K", "4c", 0, 0.2436, 0.25], ["Au", "4c", 0, 0.5359, 0.25], ["U", "4a", 0, 0, 0], ["Te", "4c", 0, 0.9237, 0.25], ["Te", "8f", 0, 0.3635, 0.5523]], "relaxed_in": "r²SCAN+rVV10", "starting_structure": "a calculated one from the Open Quantum Materials Database"}, "values": {"magnetic_order": "antiferromagnetic", "kind_of_order_is_decided_in_this_method": true, "net_moment_μB_per_formula_unit": 0.0, "site_moments_μB": {"U": [2.2, -2.2], "Te1": [0.06, -0.06]}, "with_spin_orbit": {"sizes_of_spin_moments_μB": {"U": 2.06}}, "without_it_on_the_same_k_points": {"sizes_of_spin_moments_μB": {"U": 2.2}}, "list_of_orders": [{"order": "the ground state's order (spins opposed in all of the U–U pairs at 4.36 Å, none at 5.67 Å and half at 8.06 Å)", "energy_meV_per_magnetic_atom": -7.6}, {"order": "spins opposed in all of the U–U pairs at 4.36 Å, half at 5.67 Å and half at 8.06 Å", "energy_meV_per_magnetic_atom": -4.9}, {"order": "spins opposed in all of the U–U pairs at 4.36 Å, all at 5.67 Å and half at 8.06 Å", "energy_meV_per_magnetic_atom": -2.1}, {"order": "spins opposed in none of the U–U pairs at 4.36 Å, none at 5.67 Å and all at 8.06 Å", "energy_meV_per_magnetic_atom": -1.2}, {"order": "parallel spins", "energy_meV_per_magnetic_atom": 0}]}, "ground_state": {"method": "r²SCAN+rVV10", "program": "dft", "energy_above_hull_meV_per_atom": 0}, "notes_on_the_results": {"notes": ["By their coarse meshes of k-points, the list's energies can be several meV off.", "Spins are opposed in all of the U–U pairs at 4.36 Å and in none at 5.67 Å. The spins form alternating (110) layers, 4.2 Å apart.", "This is the lowest state found from ten collinear starts. The list's distances and energies, per U, are from rougher runs with fewer k-points, on the structure relaxed from parallel spins. With the full k-points, and relaxed only where that promised a gain, this state lies 7.7 meV per U below parallel spins. Relaxing this order promised next to no gain, so its structure is the one to which the parallel start relaxed. The list leaves out further states, from +2.8 up.", "The ground state's band edges weren't searched for again with spin–orbit coupling, so its gap with that may be too wide."]}}